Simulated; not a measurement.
{"material": "amorphous Ge₃₆As₂₀Se₂₅Te₁₉", "family": "selector and phase-change alloys", "design": {"base": "Ge", "second": "As", "second_percent": 20, "third": "Se", "third_percent": 25, "fourth": "Te", "fourth_percent": 19}, "nominal_atomic_percent": {"As": 20.0, "Ge": 36.0, "Se": 25.0, "Te": 19.0}, "method": "One cell of this glass, which learned potentials quenched from the melt and DFT then relaxed. One cell's values scatter about the glass's. The melts were cooled under a load, which was chosen to bring six trial glasses near their measured densities. So fast a quench leaves more disorder than a real glass has, and the composition may really crystallise or unmix. VASP then calculated the cells in r²SCAN+rVV10 at one k-point, without spin. A cell counts as relaxed if no force is over 0.15 eV/Å. A learned potential proposes how the ions follow a strain or a field, and directions in which it slides are pinned. That can leave one cell's modulus a fifth too high. The moduli are Voigt's averages, an upper bound. Neighbours are counted within 0.4 Å of the sum of their covalent radii but not across four-membered rings, and their means are over the atoms. The mean bond length averages each kind of bond's median. The formation energy is from the elements' crystals and molecules, whose runs had their own cutoff and k-meshes, with no correction. The electrons' responses are plain r²SCAN's. The spectrum is of independent electrons on a finer mesh, with the empty bands raised by HSE06's shift. Tauc's line is fitted where α is 100,000 to 400,000 per cm. The index is at 1550 nm, from that spectrum alone. The index leaves out the defects' absorption, below the Tauc gap or under 0.25 eV in r²SCAN. A nearly gapless cell's index can be a fifth from the others'.", "check_against_measurements": {"summary": "Against measurements on chalcogenide films and glasses, this method's mean error, and its root-mean-square error in a change, were: density 3% low and 4% (32 cases, and 1 with no value); Young's modulus 14% low and 20% (32 cases); index 7% high and 11% (18 cases); dielectric constant κ 4% high and 24% (8 cases, and 2 with no value); Tauc gap 22% low and 29% (27 cases). Over amorphous materials of all sorts, they were 1% high and 2% for 50 bond lengths, and 1% high and 13% for 53 coordination numbers. Between like materials the Tauc gap did no better than predicting no change. There were too few cases to judge dielectric constant κ. No formation energy or thermal conductivity was compared.", "properties": {"density": {"bar": "met", "least_change_taken_as_resolved": "10%"}, "Young's modulus": {"bar": "missed, with an error in a change of 20%, against a bar of 13% and 44% for predicting no change", "least_change_taken_as_resolved": "22%"}, "refractive index": {"bar": "missed, with an error in a change of 11%, against a bar of 3.5% and 22% for predicting no change", "least_change_taken_as_resolved": "13%"}, "mean bond length": {"bar": "missed, with an error in a change of 2.7% among films, against a bar of 2% and 22% for predicting no change", "least_change_taken_as_resolved": "4%"}, "mean coordination number": {"bar": "missed, with an error in a change of 13% (15% among films), against a bar of 10% and 69% for predicting no change", "least_change_taken_as_resolved": "17%"}}, "failed": {"Tauc gap, between like materials": "an error in a change of 29%, against a bar of 9% and 24% for predicting no change"}}, "atoms_in_the_cell": {"As": 20, "Ge": 36, "Se": 25, "Te": 19}, "density_g_per_cm3": 4.919, "youngs_modulus_gpa": 25.985, "mean_coordination": 2.9, "mean_bond_length_angstrom": 2.513, "formation_energy_ev_per_atom": -0.025, "static_dielectric_constant": 15.898, "refractive_index": 3.689, "tauc_gap_ev": 0.801, "bulk_modulus_gpa": 18.358, "shear_modulus_gpa": 10.278, "electronic_dielectric_constant": 11.125, "hse06_gap_between_levels_at_gamma_ev": 0.938, "failures": [], "structure_from_the_learned_potential": {"cubic_cell_side_angstrom": 14.071, "positions_angstrom": {"As": [[7.617, 2.606, 14.07], [0.672, 11.472, 1.93], [9.391, 7.274, 4.112], [12.642, 9.714, 13.126], [13.833, 8.01, 2.14], [1.911, 13.803, 8.198], [0.82, 4.562, 8.573], [1.136, 6.62, 0.638], [8.149, 1.794, 11.822], [9.866, 7.315, 11.258], [5.969, 2.453, 6.393], [2.833, 1.701, 9.443], [10.613, 10.873, 12.355], [2.917, 10.166, 7.17], [6.068, 0.067, 7.039], [4.95, 0.636, 10.114], [10.829, 5.715, 2.846], [8.887, 9.12, 12.651], [13.199, 5.994, 3.404], [3.444, 11.667, 5.26]], "Ge": [[2.532, 8.485, 13.914], [8.012, 5.007, 13.791], [0.519, 10.949, 11.088], [12.606, 0.462, 1.201], [4.936, 5.837, 0.8], [5.135, 9.033, 7.584], [11.05, 10.898, 9.931], [0.854, 11.9, 4.4], [11.791, 4.566, 6.679], [5.091, 4.239, 11.807], [3.624, 13.838, 6.461], [9.832, 3.359, 10.614], [4.703, 0.496, 12.569], [8.004, 5.475, 5.182], [12.243, 8.033, 11.409], [12.745, 11.884, 7.128], [6.607, 12.99, 12.959], [7.313, 3.211, 8.264], [11.67, 8.181, 0.914], [3.822, 2.818, 7.426], [6.296, 2.626, 10.424], [2.034, 13.369, 1.188], [5.951, 11.339, 4.925], [2.616, 9.981, 1.835], [2.959, 6.199, 2.259], [4.734, 11.268, 1.561], [11.302, 0.416, 4.957], [5.345, 6.562, 7.016], [11.533, 10.013, 4.591], [0.632, 3.913, 1.26], [9.211, 1.055, 2.091], [7.78, 9.989, 10.62], [10.479, 13.7, 12.698], [12.925, 4.687, 9.994], [10.725, 3.947, 4.537], [12.892, 6.526, 5.765]], "Se": [[11.194, 13.33, 2.748], [2.929, 5.215, 11.788], [7.242, 6.141, 1.666], [13.588, 13.695, 5.577], [8.489, 3.226, 4.511], [9.344, 9.619, 8.859], [4.825, 7.926, 13.745], [3.867, 5.148, 8.222], [11.081, 5.598, 8.731], [2.371, 4.059, 3.024], [5.491, 10.942, 13.395], [6.848, 5.832, 11.873], [13.846, 9.794, 5.059], [13.549, 6.102, 11.82], [10.641, 9.883, 2.416], [10.535, 11.639, 5.937], [6.967, 13.488, 4.895], [12.351, 2.447, 3.86], [12.849, 13.106, 13.456], [4.228, 13.567, 2.153], [2.761, 1.794, 5.479], [0.708, 1.151, 2.047], [7.048, 10.006, 6.574], [6.552, 10.436, 2.819], [10.878, 7.991, 5.949]], "Te": [[5.542, 8.764, 10.137], [5.558, 5.964, 4.52], [12.327, 2.385, 10.958], [11.631, 13.28, 9.249], [10.463, 5.502, 13.117], [2.97, 8.362, 3.859], [4.864, 2.816, 14.048], [2.077, 8.849, 11.424], [13.081, 9.355, 9.265], [2.9, 11.695, 9.431], [13.786, 2.969, 6.861], [9.46, 1.894, 8.312], [7.728, 12.598, 10.645], [7.798, 5.85, 7.884], [10.919, 2.219, 0.31], [8.614, 12.885, 0.624], [0.917, 6.859, 7.234], [2.328, 13.44, 12.67], [1.813, 3.161, 12.878]]}}, "structure_relaxed_by_dft": {"cubic_cell_side_angstrom": 14.216, "positions_angstrom": {"As": [[7.663, 2.943, 0.115], [0.662, 11.554, 1.905], [9.562, 7.276, 4.173], [12.64, 9.853, 13.219], [13.936, 8.045, 2.112], [2.101, 13.626, 8.306], [0.799, 4.632, 8.817], [1.119, 6.682, 0.588], [8.072, 1.954, 12.087], [9.929, 7.421, 11.341], [6.103, 2.3, 6.507], [2.839, 1.565, 9.38], [10.595, 11.055, 12.545], [3.162, 10.244, 7.187], [6.15, 14.138, 7.199], [4.945, 0.638, 10.275], [11.032, 5.676, 2.96], [8.932, 9.2, 12.757], [13.39, 6.068, 3.449], [3.652, 11.676, 5.212]], "Ge": [[2.505, 8.592, 14.059], [8.116, 5.295, 13.872], [0.13, 11.113, 11.6], [12.74, 0.481, 1.195], [5.075, 6.17, 1.068], [5.291, 8.943, 7.472], [11.031, 11.107, 10.078], [0.903, 12.011, 4.445], [12.041, 4.609, 6.759], [5.122, 4.423, 11.977], [3.719, 13.843, 6.458], [9.813, 3.458, 10.722], [4.518, 0.732, 12.803], [8.172, 5.441, 5.272], [12.29, 8.18, 11.472], [12.928, 12.022, 7.288], [6.538, 13.279, 13.068], [7.309, 3.167, 8.44], [11.703, 8.312, 0.919], [3.888, 2.661, 7.356], [6.22, 2.692, 10.617], [1.989, 13.451, 1.075], [6.108, 11.363, 4.921], [2.648, 10.087, 1.817], [2.894, 6.314, 2.302], [4.762, 11.386, 1.482], [11.453, 0.422, 5.009], [5.351, 6.425, 6.963], [11.693, 10.075, 4.744], [0.702, 3.977, 1.183], [9.409, 0.812, 2.312], [7.818, 10.088, 10.717], [10.421, 0.136, 12.89], [12.993, 4.743, 10.165], [10.96, 3.909, 4.654], [13.078, 6.613, 5.83]], "Se": [[11.442, 13.404, 2.779], [2.907, 5.3, 11.823], [7.414, 6.609, 1.552], [13.743, 13.8, 5.655], [8.727, 3.168, 4.668], [9.396, 9.767, 8.955], [4.745, 7.87, 13.669], [3.815, 4.991, 8.093], [11.201, 5.603, 8.794], [2.484, 4.096, 2.971], [5.627, 11.078, 13.511], [6.956, 6.007, 11.902], [14.006, 9.872, 5.123], [13.702, 6.324, 11.856], [10.716, 9.914, 2.616], [10.717, 11.688, 6.113], [7.094, 13.528, 5.022], [12.608, 2.425, 3.947], [12.792, 13.49, 13.436], [4.178, 13.657, 2.084], [2.85, 1.611, 5.396], [0.717, 1.126, 2.01], [7.203, 9.755, 6.353], [6.619, 10.591, 2.73], [10.952, 8.007, 6.036]], "Te": [[5.714, 8.656, 10.027], [5.701, 5.647, 4.532], [12.339, 2.472, 11.163], [11.694, 13.468, 9.303], [10.596, 5.67, 13.261], [3.034, 8.442, 3.849], [5.035, 3.48, 0.249], [2.064, 9.265, 11.653], [13.134, 9.624, 9.416], [3.653, 11.742, 9.326], [14.049, 3.021, 7.049], [9.419, 1.755, 8.604], [7.679, 12.678, 10.731], [7.786, 5.828, 7.932], [10.957, 2.283, 0.527], [8.703, 13.066, 0.513], [0.785, 6.985, 7.527], [2.316, 13.417, 12.716], [1.818, 3.242, 12.916]]}}, "run_times": ["melt and quench on a learned NEP in LAMMPS, and an anneal on PET-MAD-S 1.6, 6 runs (100 atoms): 931 to 1,158 s each on 4 vCPUs (AMD EPYC).", "r²SCAN+rVV10 relaxation in VASP, 6 runs (100 atoms): 405 to 1,024 s each on 16 vCPUs (AMD EPYC, Intel Xeon).", "r²SCAN response to a field in VASP, 4 runs (100 atoms): 1,106 to 2,224 s each on 16 vCPUs (AMD EPYC, Intel Xeon).", "r²SCAN+rVV10 force constants in VASP, 4 runs (100 atoms): 644 to 873 s each on 16 vCPUs (AMD EPYC).", "r²SCAN+rVV10 elastic constants in VASP, 6 runs (100 atoms): 585 to 932 s each on 16 vCPUs (AMD EPYC, Intel Xeon).", "HSE06 levels in VASP, 4 runs (100 atoms): 173 to 251 s each on 16 vCPUs (AMD EPYC).", "r²SCAN optical spectrum in VASP, 4 runs (100 atoms): 419 to 766 s each on 16 vCPUs (AMD EPYC)."]}